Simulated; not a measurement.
{"formula": "MgCrN2", "space_group": "P6_3/mmc", "property": "refractive index and optical absorption", "method": {"name": "r²SCAN by independent particles, moved to HSE06's gap, without excitons, local fields, phonons or spin–orbit coupling", "program": "dft", "known_error": "We have no test on magnets, and in our tests on 54 other crystals with direct gaps over 1.2 eV, it missed the refractive index measured below the gap by 3% on average."}, "notes": ["HSE06 can open a false gap in a magnetic chalcogenide, pnictide or intermetallic compound of V, Cr, Fe, Co or Ni that is really a metal, or make a real gap far too wide: in one of our tests three times the measured one.", "The onsets share the error of HSE06's gap. In our tests on 44 magnetic insulators of 3d metals, HSE06 missed the measured gap, mostly an edge of absorption, by 0.7 eV on average, and was usually too wide.", "The remaining notes are on the crystal's structure and ground state.", "A non-collinear magnetic order, of which none was calculated, may be lower.", "r²SCAN can choose the wrong magnetic order, or give one to a crystal that really has none."], "caution": "Some of these results are doubtful; see the notes after them.", "structure": {"cell": {"a": 2.801, "c": 10.203}, "sites": [["Mg", "2a", 0, 0, 0], ["Cr", "2c", "1/3", "2/3", 0.25], ["N", "4f", "1/3", "2/3", 0.634]], "relaxed_in": "r²SCAN", "starting_structure": "a calculated one from the Open Quantum Materials Database"}, "values": {"refractive_index_at_long_wavelengths": 3.57, "electronic_permittivity": 13.0, "refractive_index_at_589_nm": 4.38, "refractive_index_at_589_nm_by_polarisation": {"across c": 5.01, "along c": 3.1}, "birefringence_at_long_wavelengths": 1.13, "birefringence_at_589_nm": 2.035, "abbe_number": null, "onset_of_direct_absorption_at_1_per_μm_eV": 1.71, "onset_above_band_gap_eV": 0.31, "onset_of_direct_absorption_at_10_per_μm_eV": 1.76, "direct_absorption_at_589_nm_per_μm": 18, "efficiency_of_an_ideal_solar_cell_0.5_μm_thick_by_direct_absorption_percent": 22.8}, "ground_state": {"method": "r²SCAN", "program": "dft", "energy_above_hull_meV_per_atom": 54, "magnetic_order": "antiferromagnetic"}, "notes_on_the_results": {"notes": ["Every transition is moved up by 0.79 eV, which makes the least direct gap 1.50 eV, as in HSE06. The band gap in HSE06 is 1.40 eV, and without phonons nothing is absorbed between the two.", "The transition across r²SCAN's least direct gap is forbidden or nearly so: its Kane energy 2|p|²/m is under 0.01 eV. The first transition at that point whose mean Kane energy is 1 eV or more lies 1.83 eV higher.", "The polarisations' onsets lie close together: their spread, from where one reaches 1 per μm to where all do, is 0.04 eV.", "Up to 8 eV, the mean ε₂, smoothed, has peaks of 14 at 2.3 eV, 14 at 2.7 eV, 13 at 5.5 eV and 12 at 6.7 eV.", "Light of 589 nm lies above the direct gap, so the index there is the real part of a complex one, which we haven't tested and which can change fast with the wavelength. The mean index doesn't rise from 656 nm to 486, where it is 4.23 and 3.77, so it has no Abbe number.", "The mean indices, the absorption, its onsets and the efficiency are from n and k averaged over the three principal polarisations, whose permittivities are the eigenvalues of the complex tensor. The electronic permittivity is the mean of those eigenvalues in the static limit, and so needn't be the mean index squared. At 589 nm the three polarisations have indices of 3.10, 4.89 and 5.14, and coefficients 4πk/λ of 1.9, 21 and 31 per μm. The calculated state has less symmetry than the space group, so the principal polarisations aren't those that the space group singles out, and this spectrum is that of one domain. A figure across c is from ε averaged over that plane. Where the polarisations differ much, a real film or powder can be far from their mean, depending on its grains' size and orientation.", "Sunlight (AM1.5G) offers 32.8 mA/cm² above the band gap of 1.40 eV, of which a film 500 nm thick on a mirror, with no reflection at its front, absorbs 22.6 by direct transitions. With only the radiative loss of a perfect absorber with that gap, a film's efficiency would be 22.8%. That is as uncertain as the absorption near the edge.", "The shift exceeds the gap that it corrects, so the strength of the absorption near the edge is uncertain. Where that absorption is strong, the index is uncertain too, even at long wavelengths. In a magnet one shift for all transitions is crude, and those within an ion's own shell, which colour many such crystals, are missing. Its magnetic order, with its orbitals, has less symmetry than the given structure, and so adds to any difference between polarisations. Domains, or warmth, would average that part out.", "The order of its spins splits polarisations that the given structure makes alike, so the spread of the onsets is unsure, and the birefringence may owe something to that order.", "The remaining notes are on the crystal's structure and ground state.", "Another structure of this formula, one built by analogy with a form of MgMnN₂, in space group C2/m, lies 19 meV per atom below the crystal.", "Without a U, the gap in r²SCAN of a compound with moments on an open d shell can be several times too narrow."]}, "run_times": {"this_property": ["HSE06 single point with band energies (32 atoms, 24 k-points, bands at 6 k-points, spin-polarised): 3.3 min on 16 vCPUs (Intel Xeon).", "r²SCAN single point with independent-particle optics, 2 runs (32 atoms, 192 k-points, spin-polarised): 2.0 min (1 k-point for the optics, 78 empty bands) and 33 min (112 empty bands) on 16 vCPUs (AMD EPYC).", "Together these used 10 vCPU-hours."]}}